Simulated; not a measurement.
{"formula": "V2FeIr9", "space_group": "P4/mmm", "property": "magnetic ground state among collinear orders", "method": {"name": "r²SCAN", "program": "dft", "known_error": "On metals of V to Ni other than oxides and halides in our tests, it told rightly whether a magnet has a net moment or is an antiferromagnet in 82 of 96, made strong magnets' net moments 14% too large on average, and gave moments to 13 of 22 that have no magnetic order. Its competing phases and elements may have used any of our builds. Put on one zero, their energies agreed within 0.13 meV per atom in nine of ten, but about one magnetic run in fifty ended in another state."}, "notes": ["The moments are spins alone, and a site's is that within a sphere whose radius is about 0.4 of its atom's shortest bond.", "A label such as Ir4 counts that element's sites, in the structure's order.", "The values with spin–orbit coupling rest on a further run, with no atom moved and the spins started along c. All the others leave it out.", "r²SCAN puts the magnetic metals Cr, Fe and Co too low in energy beside many of their compounds, so one that has been made can seem unstable, most of all where that element is among its competing phases.", "Plain r²SCAN's moments in the antiferromagnetic metals that we tested were about right where the measured ones are large, but 1 to 2 μB too high where those are about 2 μB or less. Plain r²SCAN also gives moments, small or large, to many metals that have no magnetic order."], "caution": "Some of these results are doubtful; see the notes after them.", "structure": {"cell": {"a": 3.807, "c": 11.447}, "sites": [["V", "2g", 0, 0, 0.3298], ["Fe", "1a", 0, 0, 0], ["Ir", "1c", 0.5, 0.5, 0], ["Ir", "2e", 0, 0.5, 0.5], ["Ir", "2h", 0.5, 0.5, 0.3346], ["Ir", "4i", 0, 0.5, 0.1702]], "relaxed_in": "r²SCAN", "starting_structure": "a calculated one from the Alexandria database"}, "values": {"magnetic_order": "antiferromagnetic", "kind_of_order_is_decided_in_this_method": true, "net_moment_μB_per_formula_unit": 0.0, "site_moments_μB": {"V": [0.12, -0.12], "Fe": [3.35, -3.35], "Ir4": [0.05, -0.05, 0.0]}, "with_spin_orbit": {"sizes_of_spin_moments_μB": {"Fe": 3.33}}, "without_it_on_the_same_k_points": {"sizes_of_spin_moments_μB": {"Fe": 3.34}}, "list_of_orders": [{"order": "the ground state's order (spins opposed in half of the Fe–Fe pairs at 3.81 Å and all at 11.42 Å)", "energy_meV_per_magnetic_atom": -18.6}, {"order": "spins opposed in half of the Fe–Fe pairs at 3.81 Å and none at 11.42 Å", "energy_meV_per_magnetic_atom": -13.4}, {"order": "spins opposed in none of the Fe–Fe pairs at 3.81 Å and all at 11.42 Å", "energy_meV_per_magnetic_atom": -12.0}, {"order": "parallel spins", "energy_meV_per_magnetic_atom": 0}, {"order": "spins opposed in all of the Fe–Fe pairs at 3.81 Å and none at 11.42 Å", "energy_meV_per_magnetic_atom": 12.7}]}, "ground_state": {"method": "r²SCAN", "program": "dft", "energy_above_hull_meV_per_atom": 8}, "notes_on_the_results": {"notes": ["By their coarse meshes of k-points, the list's energies can be several meV off.", "Spins are opposed in half of the Fe–Fe pairs at 3.81 Å and in all at 5.38 Å. The spins form alternating (101) layers, 3.6 Å apart.", "This is the lowest state found from seven collinear starts. The list's distances and energies, per Fe, are from rougher runs with fewer k-points, on the structure relaxed from parallel spins. With the two compared states relaxed and with the full k-points, this state lies 26 meV per Fe below parallel spins. The list leaves out further states, from +19.6 up."]}}